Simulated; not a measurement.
{"formula": "InSbS4", "space_group": "P2/m", "property": "lattice thermal conductivity", "of": {"temperature_K": 300}, "method": {"name": "the phonons' Boltzmann equation with three-phonon, four-phonon and isotope scattering, and wave-like tunnelling between branches, on forces from r²SCAN+rVV10", "program": "The DFT code, phono3py 4.13 and FourPhonon 1.3, with our own scripts for the force constants", "known_error": "In our test of r²SCAN+rVV10 near 300 K on 14 crystals of layers or chains, and none of molecules, it was typically a factor of 1.4 from the measured value, and mostly too high."}, "notes": ["The crystal is taken as perfectly ordered, and any mixing of its elements on one kind of site, as in a solid solution, would usually lower the conductivity, and greatly if their masses differ widely.", "The conductivity is a mean over directions, for the perfect lattice as it is at 0 K, whether or not that survives to this temperature.", "The force constants were fitted to the forces in 244 randomly displaced supercells, with Born charges found by perturbation theory with r²SCAN.", "Across weak bonds the value is the least sure: in three layered crystals, other random supercells moved it by 11 to 24%, and the ratio of the best direction to the worst by up to 37%.", "The strongest bonds set the cubic forces' share, which says little of a loosely held atom.", "The carriers' medians are weighted by the heat that each mode carries, and that of the free path needn't be the product of the other two. These medians follow whichever modes still carry the heat, so more scattering can raise them.", "The carriers' speed along a direction is only its part that way, and the figures that name no direction are of the mean.", "Branches are counted from the lowest at each wavevector.", "The phonons' mesh has 2,057 wavevectors, and a listed mode's share of the heat is that of all its equivalent wavevectors together. The modes nearest Γ also stand for the longer waves that the mesh misses, so their shares, and those of the lowest frequencies, depend on the mesh.", "Tunnelling between branches is in the conductivity, and is left out of the shares of the heat and of the medians.", "The grains' walls are taken to scatter every phonon. The values by axis within one grain have the bulk crystal's tunnelling.", "An element's sites are numbered in the order in which the structure lists them.", "Wavevectors q are in the reciprocal axes of the conventional cell.", "The values leave out spin–orbit coupling.", "The remaining notes are on the crystal's structure and ground state.", "Without spin–orbit coupling, a narrow gap in r²SCAN+rVV10 of a compound of Sb, Te, Hg or Tl can be too wide as well as too narrow."], "values": {"conductivity_W_per_m_K": 7.9, "conductivity_by_axis_W_per_m_K": {"a": 10, "b": 12, "c": 1.9}, "isotopically_pure_conductivity_W_per_m_K": 7.9, "conductivity_in_100_nm_grains_W_per_m_K": 4.7, "conductivity_by_axis_within_one_100_nm_grain_W_per_m_K": {"a": 6.1, "b": 7.2, "c": 0.86}, "frequency_below_which_heat_is_carried_in_100_nm_grains_cm-1": {"50%": 67, "90%": 147}, "percent_of_heat_by_the_lowest_three_branches_in_100_nm_grains": 59, "lattice_thermal_diffusivity_mm2_per_s": 4.8, "isochoric_heat_capacity_MJ_per_m3_K": 1.64, "heat_carriers": {"median_free_path_nm": 58, "median_speed_km_per_s": 2.9, "median_lifetime_ps": 18, "percent_of_heat_capacity_that_carries_half_the_heat": 1.5}, "heat_carriers_along_the_best_direction": {"median_speed_km_per_s": 2.5, "median_lifetime_ps": 15, "percent_of_heat_capacity_that_carries_half_the_heat": 1.1}, "heat_carriers_along_the_worst_direction": {"median_speed_km_per_s": 1.5, "median_lifetime_ps": 64, "percent_of_heat_capacity_that_carries_half_the_heat": 0.11}, "frequency_below_which_heat_is_carried_cm-1": {"50%": 51, "90%": 116}, "percent_of_heat_by_frequency_cm-1": {"0 to 20": 9, "20 to 40": 32, "40 to 60": 19, "60 to 80": 13, "80 to 100": 10, "100 to 120": 7, "120 to 140": 2, "140 to 160": 2, "160 to 180": 1, "over 180": 4}, "percent_of_heat_by_branch": {"1": 15, "2": 21, "3": 36, "4": 14, "5": 8, "6": 3, "7 to 18": 4}, "modes_that_carry_the_most_heat": [{"branch": 3, "at": "q = (0, 1/17, 1/11)", "equivalent_wavevectors": 4, "frequency_cm-1": 30, "speed_km_per_s": 5.0, "lifetime_ps": 69, "percent_of_heat": 2.2}, {"branch": 3, "at": "q = (1/11, 0, 0)", "equivalent_wavevectors": 2, "frequency_cm-1": 25, "speed_km_per_s": 5.3, "lifetime_ps": 110, "percent_of_heat": 2.0}, {"branch": 3, "at": "q = (0, 1/17, 0)", "equivalent_wavevectors": 2, "frequency_cm-1": 29, "speed_km_per_s": 5.3, "lifetime_ps": 83, "percent_of_heat": 1.8}, {"branch": 3, "at": "q = (1/11, 0, −1/11)", "equivalent_wavevectors": 2, "frequency_cm-1": 27, "speed_km_per_s": 4.9, "lifetime_ps": 120, "percent_of_heat": 1.7}, {"branch": 3, "at": "q = (1/11, 1/17, 0)", "equivalent_wavevectors": 4, "frequency_cm-1": 38, "speed_km_per_s": 5.2, "lifetime_ps": 46, "percent_of_heat": 1.6}, {"branch": 3, "at": "q = (1/11, 1/17, 1/11)", "equivalent_wavevectors": 4, "frequency_cm-1": 39, "speed_km_per_s": 5.0, "lifetime_ps": 54, "percent_of_heat": 1.5}, {"branch": 3, "at": "q = (0, 0, 1/11)", "equivalent_wavevectors": 2, "frequency_cm-1": 14, "speed_km_per_s": 2.6, "lifetime_ps": 280, "percent_of_heat": 1.3}, {"branch": 3, "at": "q = (1/11, 0, 1/11)", "equivalent_wavevectors": 2, "frequency_cm-1": 27, "speed_km_per_s": 4.9, "lifetime_ps": 72, "percent_of_heat": 1.1}], "heat_capacity_weighted_anharmonic_linewidth_percent_of_frequency": 2.2, "cubic_forces_at_classical_thermal_displacements_percent_of_harmonic": 16, "four_phonon_percent_of_heat_carrying_phonons_scattering": 5, "tunnelling_percent_of_conductivity": 2}, "structure": {"cell": {"a": 6.381, "b": 3.666, "c": 5.909, "beta": 89.8}, "sites": [["In", "1a", 0, 0, 0], ["Sb", "1e", 0.5, 0.5, 0], ["S", "2m", 0.3423, 0, 0.251], ["S", "2n", 0.1817, 0.5, 0.7544]], "relaxed_in": "r²SCAN+rVV10", "starting_structure": "a calculated one from the Alexandria database"}, "ground_state": {"method": "r²SCAN+rVV10", "program": "dft", "energy_above_hull_meV_per_atom": 66, "magnetic_order": "none"}, "notes_on_the_results": {"notes": ["The conductivity would be 5% higher without four-phonon scattering, and 5% lower in the relaxation-time approximation.", "Our own correction for the longest sound waves, which phono3py's mesh samples poorly, gives 9% of the conductivity.", "By the fitted force constants, the lowest optical mode at Γ is 73 cm⁻¹, moving the atoms mostly along c, with 50% of its kinetic energy on In, 36% on Sb and 13% on S; and the lowest mode of the waves that double the cell, at q = (0, 0, 1/2), is 27 cm⁻¹, moving the atoms mostly along a, with 35% of its kinetic energy on Sb, 33% on In and 32% on S (16% on S1 and 16% on S2). Under 40 cm⁻¹ the fit can be off by tens of cm⁻¹, and can hide a weak instability.", "A separate calculation of its harmonic spectrum, by frozen waves, found no imaginary mode at its own wavevectors."]}, "run_times": {"this_property": ["Drawing of randomly displaced supercells: 1 s on 4 vCPUs (AMD EPYC).", "r²SCAN+rVV10 single point, 150 runs: from 10 s (18 atoms, 18 k-points) to 23 s (30 atoms, 2×2×2 k-mesh) on 4 vCPUs (AMD EPYC), summing to 39 min.", "r²SCAN+rVV10 single point, 98 runs: from 6 s (24 atoms, 18 k-points) to 16 s (30 atoms, 3×3×3 k-mesh) on 16 vCPUs (AMD EPYC), summing to 16 min.", "r²SCAN DFPT permittivity and Born charges with their ground state (6 atoms, 168 k-points, further k-points of its own for the field's response): 3.1 min on 4 vCPUs (Intel Xeon).", "phono3py and FourPhonon, phonon Boltzmann transport with three-phonon scattering and randomly sampled four-phonon processes, after a fit of force constants to given forces (6 atoms, 2,057 three-phonon q-points): 6.2 min on 16 vCPUs (AMD EPYC).", "Together these used 8.6 vCPU-hours."]}}